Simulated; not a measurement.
{"series": "The residual resistivity of amorphous Ta–Al–N with Ta:Al about 3:2", "what_changes": "the share of N", "about": "These values are gathered from the members' own records, and the series may have further members that aren't given here. A pair of members is compared in the methods that have both. The methods disagree on it if two put it in opposite orders, each by more than any stated margin, and it's otherwise too close to tell if one is within that margin. Signs are counted likewise. A percentage is null where the mean size is within the margin. Agreement between methods doesn't show that they're right.", "quantities": [{"quantity": "the residual resistivity, in µΩ·cm", "methods_and_checks": ["The Kubo–Greenwood formula on plane-wave DFT in VASP, with our own extrapolation from an added scattering rate η to none, in three glasses of about 140 atoms that a learned potential quenched, with their atoms at rest after relaxations by a learned potential and then PBEsol. The cells' scatter leaves a value unsure by several per cent or more, in all the methods alike, so close members' order is unsure. We haven't tested the size of the glass's cell, or the speed of its quench. This method missed its lab check on glasses. r²SCAN (or PBEsol, for one with moments) was off by a factor of 1.5 on average, where our limit for passing is 1.35, against the measured resistivities of 14 amorphous alloys of transition metals with Si, Al or N. It was too low for 12 of them, and sevenfold too low for the richest in Si. It also put two of Ti with Si in the wrong order, among three pairs that differ only in composition. All were of two elements, only one had N, and none had Cu, Ru, Rh, Ir, B, C, O or two transition metals."], "members": [{"member": "10.0 at.% N", "r²SCAN": 203.0, "PBEsol": 193.0, "LDA": 190.0}, {"member": "25.0 at.% N", "r²SCAN": 234.0, "PBEsol": 218.0, "LDA": 216.0}, {"member": "40.0 at.% N", "note": "Above about 300 µΩ·cm, localisation and the functionals' too small gaps matter, so the true value may be far higher.", "r²SCAN": 378.0, "PBEsol": 346.0, "LDA": 343.0}], "agreement": {"margin": 10.0, "all methods": {"on_each_member's_sign": {"agree": 3, "disagree": 0}, "on_each_pair's_order": {"agree": 3, "disagree": 0}}, "PBEsol against r²SCAN": {"on_each_member's_sign": {"agree": 3, "disagree": 0}, "on_each_pair's_order": {"agree": 3, "disagree": 0}, "mean_difference": -19.3, "mean_absolute_difference_as_percent_of_the_mean_size": 7.1, "mean_absolute_difference_in_changes_between_members_as_percent_of_their_mean_size": 12.6}, "LDA against r²SCAN": {"on_each_member's_sign": {"agree": 3, "disagree": 0}, "on_each_pair's_order": {"agree": 3, "disagree": 0}, "mean_difference": -22.0, "mean_absolute_difference_as_percent_of_the_mean_size": 8.1, "mean_absolute_difference_in_changes_between_members_as_percent_of_their_mean_size": 12.6}}}]}